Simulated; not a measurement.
{"formula": "Rh2O3", "space_group": "R-3c", "property": "relaxed structure and ground state", "method": {"name": "r²SCAN0", "program": "dft", "in_general": "The crystal is relaxed with density functional theory in a plane-wave PAW code, using r²SCAN0, a hybrid of r²SCAN with a quarter of exact exchange, with spin. DFT starts from a learned potential's guess (PET-MAD or PET-OMat) where that lies near the starting structure, and from the starting structure too where the guess goes far. A few collinear magnetic orders are tried wherever a moment survives, and the relaxation keeps the starting symmetry unless such an order lowers it. All this is at 0 K, for perfectly ordered crystals, without zero-point energy, spin–orbit coupling, a Hubbard U or long-range dispersion forces. Here r²SCAN relaxes each crystal first and searches its magnetic orders. r²SCAN0 then relaxes it again on a coarser k-mesh, and its energy is corrected to the usual mesh by the change that r²SCAN shows between the two. In HSE06, where we tested it, that leaves an error of about 2 meV per atom in an insulator, and up to 20 in a metal. Where both functionals give a crystal no moments and a gap of over 0.15 eV, and r²SCAN shows that the coarser mesh displaces its structure, that is corrected in the same way."}, "structure": {"cell": {"a": 5.09, "c": 13.795}, "sites": [["Rh", "12c", 0, 0, 0.152], ["O", "18e", 0.3002, 0, 0.25]], "relaxed_in": "r²SCAN0", "starting_structure": "a calculated one from the Materials Project", "before_relaxation": {"space_group": "R-3c", "cell": {"a": 5.143, "c": 13.887}, "sites": [["Rh", "12c", 0, 0, 0.1508], ["O", "18e", 0.2999, 0, 0.25]]}}, "values": {"volume_Å3_per_atom": 10.32, "density_g_per_cm3": 8.17, "formation_energy_eV_per_atom": -1.082, "band_gap_eV": 3.68, "least_direct_gap_eV": 3.85, "magnetic_order": "none"}, "notes_on_the_results": {"notes": ["Relaxed Rh₂O₃: space group R-3c, 10 atoms in the primitive cell, 10.32 Å³ per atom, 8.17 g/cm³", "Neighbours: Rh has 6 O (3 at 2.02 and 3 at 2.04 Å) [RhO₆ octahedron, angles 81 to 100°]. O has 4 Rh (2 at 2.02 and 2 at 2.04 Å). The shortest Rh–Rh distance is 2.70 Å.", "Formation energy: −1.082 eV per atom, from fcc Rh (space group Fm-3m) and O₂ molecules.", "Magnetism: no moments. No lower state with moments came from a search in r²SCAN, or from a start with high spins in r²SCAN0.", "r²SCAN had relaxed the crystal to 10.58 Å³ per atom.", "Band gap (r²SCAN0): 3.68 eV, indirect, from Γ to a point near k = (0, 0.43, 0.75). The least direct gap is 3.85 eV, at a point near k = (0, 0.17, 0.19). On this structure r²SCAN's gap is 1.02 eV, from Γ to the zone-boundary point k = (0, 0.5, 1), and its least direct gap is 1.22 eV. Here k is in the reciprocal axes of the conventional cell."]}, "run_times": {"this_calculation": ["r²SCAN single point, 5 runs (10 atoms): from 4 s (108 k-points) to 13 s (108 k-points, spin-polarised) on 4 vCPUs (Intel Xeon), summing to 41 s.", "r²SCAN relaxation (10 atoms, 6×6×6 k-mesh, 4 steps): 14 s on 4 vCPUs (AMD EPYC).", "r²SCAN0 single point, 4 runs (10 atoms, 108 k-points): from 14 s to 35 s (spin-polarised) on 16 vCPUs, summing to 1.9 min.", "PBEsol+U single point (10 atoms, 3×3×3 k-mesh, spin-polarised): 4 s on 4 vCPUs (Intel Xeon).", "r²SCAN0 relaxation (10 atoms, 108 k-points, 6 steps): 2.2 min on 16 vCPUs (Intel Xeon).", "r²SCAN single point with band energies, 3 runs (10 atoms, 108 k-points): from 4 s (bands at 11 k-points) to 10 s (bands at 65 k-points) on 4 vCPUs (Intel Xeon), summing to 19 s.", "r²SCAN0 single point with band energies (10 atoms, 196 k-points, bands at 2 k-points): 48 s on 16 vCPUs (Intel Xeon).", "Together these used 83 vCPU-minutes."]}}